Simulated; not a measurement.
{"formula": "ScFeRhSi2", "space_group": "I-4m2", "property": "orbital make-up of the electronic states", "method": {"name": "r²SCAN, with Löwdin's projections of the states", "program": "our DFT code", "known_error": "In our tests on 61 crystals, our DFT code and VASP agreed within 0.05 eV on a centre and 1 point on a share nine times in ten, but another choice of orbitals often changes a share by 10 to 60% of itself, and typically moves a centre by 0.1 eV, or by 0.3 for an early metal's d and 0.7 for a metal's p."}, "notes": ["Our DFT code projects the states on free atoms' orbitals, made orthogonal by Löwdin's method, and our own script averages over energy, so counts and shares are approximate.", "A shell's centre is the mean energy of the middle 80% of its filled states, over all its element's atoms, and its marks are the means around their 10% and 90% points. Its count includes its share of the bonds, so a formally empty shell has one too.", "Energies are from the Fermi level, and states are counted down to −12 eV, or −17 for Sc 3d and Si 3p. A shell may have gaps between its marks, so its centre is a mean and needn't be a level. Weight in a distant band can pull a mark far out, and the centre too.", "Densities of states are of both spins, and are converged to about 5%, except beside narrow peaks and in dips. Those at the Fermi level are averaged over about 0.1 eV, so beside a steep edge they take in its tail.", "The rest of the states lies in shells that aren't named, such as most elements' outer s, or in no orbital, as between the atoms. Most metals' empty p shells aren't projected on, so their neighbours' counts and shares take in part of that weight.", "The d shell of Sc is wide enough to take in part of the neighbours' states, so its weight in the filled states and at the Fermi level can be too high.", "The remaining notes are on the crystal's structure and ground state.", "r²SCAN puts the magnetic metals Cr, Fe and Co too low in energy beside many of their compounds, so one that has been made can seem unstable, most of all where that element is among its competing phases.", "r²SCAN can give a metal moments that are too large, or that the real one lacks, and can choose the wrong order."], "caution": "The crystal's structure or ground state is in some doubt; see the notes after the results.", "structure": {"cell": {"a": 3.93, "c": 9.568}, "sites": [["Sc", "2a", 0, 0, 0], ["Fe", "2c", 0, 0.5, 0.25], ["Rh", "2d", 0, 0.5, 0.75], ["Si", "4e", 0, 0, 0.3764]], "relaxed_in": "r²SCAN", "starting_structure": "a calculated one from the Alexandria database"}, "values": {"filled_shells": {"Sc 3d": {"electrons_per_atom": 1.8, "centre_eV": -2.19, "lower_mark_eV": -6.4, "upper_mark_eV": -0.3}, "Fe 3d": {"electrons_per_atom": 7.0, "centre_eV": -1.83, "lower_mark_eV": -4.0, "upper_mark_eV": -0.4}, "Rh 4d": {"electrons_per_atom": 8.4, "centre_eV": -3.58, "lower_mark_eV": -5.7, "upper_mark_eV": -1.4}, "Si 3p": {"electrons_per_atom": 3.0, "centre_eV": -3.88, "lower_mark_eV": -6.8, "upper_mark_eV": -1.3}}, "states_at_the_fermi_level_per_eV_per_atom": 0.43, "mean_states_per_eV_per_atom_in_ranges_from_the_fermi_level": {"−1.5 to 0 eV": 0.73, "−0.3 to 0 eV": 0.57, "0 to 0.3 eV": 0.49, "0 to 1.5 eV": 0.54}, "shares_at_the_fermi_level_percent": {"Fe 3d": 44, "Sc 3d": 23, "Si 3p": 11, "Rh 4d": 10, "the rest": 11}, "states_at_the_fermi_level_per_eV_per_atom_of_its_element": {"Sc 3d": 0.49, "Fe 3d": 0.96, "Rh 4d": 0.22, "Si 3p": 0.12}}, "ground_state": {"method": "r²SCAN", "program": "our DFT code", "energy_above_hull_meV_per_atom": 64, "magnetic_order": "antiferromagnetic"}, "notes_on_the_results": {"notes": ["Within 1.5 eV of the Fermi level the density of states, per eV and atom and averaged over about 0.1 eV, is highest (0.94) at −0.75 eV. Within 1.5 eV of the Fermi level it is lowest (0.42) at +0.05 eV.", "The remaining notes are on the crystal's structure and ground state.", "In its magnetic order, a distortion strains the crystal by up to 0.2% and shifts atoms by up to 0.02 Å, which is averaged out in the structure that is given."]}, "run_times": {"this_property": ["Our DFT code, r²SCAN single point with density of states (10 atoms, 10×10×10 k-mesh, 18×18×18 k-mesh for the density of states, spin-polarised): 6.2 min on 16 vCPUs (AMD EPYC)."]}}